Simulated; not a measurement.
{"formula": "Hg3Se2Cl2", "space_group": "I2_13", "property": "point defect", "of": {"defect": "Cl on Se's site"}, "method": {"name": "r²SCAN+rVV10 supercell at one k-point, searched from several starting structures in PBEsol, corrected for its size, and set against HSE06's band edges", "program": "VASP 6.6.1, with our DFT code for the band edges and the permittivity, and pydefect 0.10.1 for the correction"}, "notes": ["Charges from +1 to −1 were calculated, in a supercell of 56 atoms whose images lie 12.8 Å apart. There, at one mean-value k-point, away from Γ, VASP relaxed twelve defect structures with PBEsol, and then, with r²SCAN+rVV10, the best at each charge that the defect held. A relaxation stops, often at its first step in the second functional, once it is predicted to gain under 4 meV more in the first or 8 meV in the second, and that gain is counted. One that runs out of steps may have up to 50 meV left. The size correction (after Kumagai and Oba) uses a static permittivity of 14.2.", "The remaining notes are on the crystal's structure and ground state.", "The gap in r²SCAN+rVV10 is typically 20 to 30% too narrow, by our tests."], "caution": "Some of these results are doubtful; see the notes after them.", "values": {"host_band_gap_eV": 2.89, "stable_charges": [1, -1], "transition_levels": [{"charges": "+1/-1", "above_valence_band_eV": 2.1, "below_conduction_band_eV": 0.79}], "formation_energy_with_fermi_level_at_valence_band_top_eV": {"+1": -1.07, "-1": 3.12}, "formation_energy_with_fermi_level_in_mid_gap_eV": 0.38, "growth_for_these_energies": {"favours_the_defect": "most", "chemical_potentials_from_elements_at_0_K_eV": {"Cl": -1.2, "Se": -0.44}, "in_equilibrium_with": ["Cl₂ gas at 1000 K and 1 bar", "solid HgCl from the Materials Project"]}, "opposite_growth": {"chemical_potentials_from_elements_at_0_K_eV": {"Cl": -1.3, "Se": 0.0}, "in_equilibrium_with": ["elemental Se", "solid HgSe from the Materials Project"], "adds_to_formation_energy_eV": 0.54}}, "structure": {"cell": {"a": 9.058}, "sites": [["Hg", "12b", 0.3084, 0, 0.25], ["Se", "8a", 0.2768, 0.2768, 0.2768], ["Cl", "8a", 0.0189, 0.0189, 0.0189]], "relaxed_in": "r²SCAN+rVV10", "starting_structure": "a measured one from the Crystallography Open Database"}, "ground_state": {"method": "r²SCAN+rVV10", "program": "our DFT code", "energy_above_hull_meV_per_atom": 0, "magnetic_order": "none"}, "notes_on_the_results": {"notes": ["Aligned by the mean electrostatic potential, HSE06's valence-band top lies 0.39 eV below r²SCAN+rVV10's, and its conduction-band bottom 0.28 eV above r²SCAN+rVV10's, whose gap is 2.21 eV with the supercell's settings. These values leave out spin–orbit coupling, which narrows the ground state's gap by 0.02 eV. Unless it is said below, a deep level stays put while those edges move, so its depth changes by that edge's shift.", "The level (+1/−1) takes more than one electron at once (negative U), and there the charge 0 lies 0.27 eV higher with its electron self-trapped (and its self-interaction taken out).", "At a charge of +1, it has 3 Hg at 2.55 to 2.78 Å, where Se had 3 Hg at 2.54 Å, and lies 0.3 Å off the site. At a charge of −1, it has 1 Hg at 2.40 Å, where Se had 3 Hg at 2.54 Å (of which 2 Hg are now 3.36 to 3.41 Å away), and lies 1.1 Å off the site, and one Hg atom has moved 0.8 Å off its site.", "The following capture's numbers are only for information, and aren't settled, since one of its two states is never stable. At a charge of 0 the defect can capture a hole from the valence-band top, which frees 2.36 eV. The atoms then move, by 7.0 amu^½ Å in mass-weighted distance, and give 0.87 eV to phonons, so the emission peaks at 1.49 eV. Of that relaxation, 0.18 eV is the correction for the cell's size, mostly for the ions' polarisation beyond it. The motion and its forces are only those within the cell. By the forces that set off that motion, the phonons' mean energy is 18 meV, and so the Huang–Rhys factor is 50. That makes the band 0.29 eV wide at half its height in the cold, and 0.51 eV at 300 K. The two states' parabolas cross 0.64 eV up, which is the classical barrier to capture without light. Any error in HSE06's gap passes into these energies. This capture is at the level (+1/0), 2.36 eV above the valence-band top and 0.52 eV below the conduction-band bottom. That isn't among the levels above, since the state at a charge of 0 misses being stable by 0.27 eV where it comes nearest. In that state the electron traps itself. 44% of its orbital is on one Hg, with 20% on one Se and 18% in all on two Cl nearby. The Hg's 3 bonds to Cl, of 2.55 to 2.78 Å, lengthen by between 0.26 and 0.34 Å, and its bond to Se, of 2.57 Å, lengthens by 0.22 Å.", "With the Fermi level at the valence-band top, the formation energy is 1.29 eV at a charge of 0. By these runs that charge is never stable.", "Cl₂ is taken as no richer than at 1000 K and 1 bar, and all else is at 0 K. With the Fermi level less than 1.07 eV above the valence-band top its energy is below zero, so it would form until it had pushed the Fermi level back.", "Only the nearest neighbours are listed, so longer bonds may be left out. HSE06 often makes so wide a gap too narrow, by a few tenths of an eV or, in the widest, by over 2 eV, so levels may lie further from one edge or both than is given, and one just inside the true gap may be missed. The edges' error also passes into the formation energies of charged states, and of those with a shallow or localised carrier."], "on_the_method": {"known_error": "This sort of defect wasn't checked systematically, but donors' levels deeper than 0.1 eV were 0.4 eV from measured ones on average, and anion vacancies' 0.6 eV; formation energies were 0.5 eV off for Schottky and Frenkel pairs, nearly all in halides, and a like calculation of neutral oxygen vacancies was 0.8 eV off."}}, "run_times": {"this_property": ["Our DFT code, r²SCAN single point, 2 runs (14 atoms): 10 s (3×3×3 k-mesh) and 23 s (5×5×5 k-mesh) on 4 vCPUs (Intel Xeon).", "Our DFT code, r²SCAN single point with band energies, 2 runs (14 atoms, 3×3×3 k-mesh): 20 s (bands at 9 k-points) and 23 s (bands at 22 k-points) on 4 vCPUs (Intel Xeon).", "Our DFT code, HSE06 single point with band energies (14 atoms, 3×3×3 k-mesh, bands at 1 k-point): 30 s on 16 vCPUs (AMD EPYC).", "Our DFT code, r²SCAN single point with band energies (14 atoms, 4×4×4 k-mesh, bands at 4 k-points): 19 s on 4 vCPUs (Intel Xeon).", "Our DFT code, r²SCAN DFPT Γ-point phonons, permittivity and Born charges with their ground state (14 atoms, 4×4×4 k-mesh, further k-points of its own for the field's response): 45 s on 16 vCPUs (AMD EPYC).", "pydefect, finite-size charge corrections, 16 runs: 2 to 3 s each on 4 vCPUs, summing to 36 s.", "Its runs, timed or not, include those on the perfect crystal, and any on an element, but not those behind its hull of competing phases."]}}